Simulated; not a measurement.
{"formula": "MgNbF6", "space_group": "C2/m", "property": "lattice thermal conductivity", "of": {"temperature_K": 300}, "method": {"name": "harmonic phonons by finite displacements in r²SCAN", "program": "Our DFT code for the forces and phonopy 4.13 for the interpolation, with our own scripts for the force constants and sums", "known_error": "In our tests of r²SCAN, 11 of 136 crystals with a measured structure had an imaginary mode, and in 7 crystals whose lowest mode was at 20i to 73i cm⁻¹, VASP's lay within 9 cm⁻¹ of it."}, "notes": ["Wavevectors q are in the reciprocal axes of the conventional cell.", "The remaining notes are on the crystal's structure and ground state.", "r²SCAN can choose the wrong magnetic order, or give one to a crystal that really has none."], "caution": "Some of these results are doubtful; see the notes after them.", "structure": {"cell": {"a": 9.07, "b": 5.698, "c": 5.331, "beta": 122.88}, "sites": [["Mg", "2a", 0, 0, 0], ["Nb", "2d", 0, 0.5, 0.5], ["F", "4i", 0.252, 0, 0.1492], ["F", "8j", 0.0427, 0.2465, 0.2945]], "relaxed_in": "r²SCAN", "starting_structure": "a calculated one, made by putting other elements into a structure from the Materials Project or the Crystallography Open Database and relaxing it with the learned potential PET-OMat"}, "values": {"conductivity_W_per_m_K": null}, "ground_state": {"method": "r²SCAN", "program": "our DFT code", "energy_above_hull_meV_per_atom": 11, "magnetic_order": "ferromagnetic", "kind_of_order_is_decided_in_this_method": false}, "notes_on_the_results": {"notes": ["No conductivity was calculated, since the Boltzmann equation needs every phonon to be real.", "There are imaginary modes at 1 of the 6 wavevectors that were calculated. The lowest calculated mode is 21i cm⁻¹ at the zone-boundary point q = (1, 0, 0). It has 100% of its kinetic energy on F. F moves furthest. So the crystal would probably distort at 0 K, unless zero-point motion prevents it. Heat can make such a structure stable, which harmonic phonons can't show.", "The remaining notes are on the crystal's structure and ground state.", "The crystal's relaxation began in space group Fm-3m with 8 atoms in the primitive cell, and didn't keep that symmetry.", "The magnetic order is undecided, since the lowest states are too close to rank with confidence.", "Without a U, the gap in r²SCAN of a compound with moments on an open d shell can be several times too narrow."]}, "run_times": {"this_property": ["Our DFT code, r²SCAN single point, 69 runs (spin-polarised): from 13 s (8 atoms, 480 k-points) to 83 s (16 atoms, 240 k-points) on 16 vCPUs (AMD EPYC), summing to 48 min.", "Our DFT code, PBEsol+U single point, 3 runs (spin-polarised): from 15 s (8 atoms, 7×7×7 k-mesh) to 40 s (32 atoms, 24 k-points) on 4 vCPUs (Intel Xeon), summing to 84 s.", "Our DFT code, PBEsol+U single point (32 atoms, 96 k-points, spin-polarised): 31 s on 16 vCPUs (AMD EPYC).", "Our DFT code, PBEsol+U search for the lowest filling of the orbitals (32 atoms, 9 k-points, spin-polarised, light settings): 2.6 min on 4 vCPUs (Intel Xeon 6975P-C).", "Our DFT code, PBEsol+U relaxation (32 atoms, 24 k-points, spin-polarised, 11 steps): 1.8 min on 4 vCPUs (Intel Xeon 6975P-C).", "Our DFT code, PBEsol+U single point with band energies, 2 runs (8 atoms, 7×7×7 k-mesh, spin-polarised): 23 s (bands at 44 k-points) and 25 s (bands at 141 k-points) on 4 vCPUs (Intel Xeon).", "Our DFT code, PBEsol+U DFPT permittivity and Born charges with their ground state (8 atoms, 5×5×5 k-mesh, further k-points of its own for the field's response, spin-polarised): 60 s on 4 vCPUs (Intel Xeon 6975P-C).", "phonopy, phonon spectrum and thermal properties from given force constants (8 atoms): 3 s on 4 vCPUs (Intel Xeon).", "phonopy, phonon density of states from given force constants (8 atoms): 2 s on 4 vCPUs (Intel Xeon).", "Together these used 13 vCPU-hours."]}}